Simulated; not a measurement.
{"formula": "PtGeSeS2", "space_group": "C2/m", "property": "effective masses", "method": {"name": "r²SCAN+rVV10 without spin–orbit coupling or phonons, as the bare bands' conductivity masses, averaged over each edge's carriers at 300 K", "program": "The DFT code and BoltzTraP2 26.3.1", "known_error": "In our tests against HSE06 with spin–orbit coupling, r²SCAN's mean masses were 8% off for the electrons of 12 semiconductors and 13% off for the holes of nine, which were mostly too light."}, "notes": ["A carrier's mass is the harmonic mean over directions.", "The distance to the next band is the least at one k-point, among the states within 0.1 eV of the edge.", "Spin–orbit coupling on its heavy atoms can change the masses markedly.", "Coordinates of k are in the reciprocal axes of the conventional cell.", "The remaining notes are on the crystal's structure and ground state.", "The gap in r²SCAN+rVV10 is typically 20 to 30% too narrow, by our tests."], "structure": {"cell": {"a": 14.471, "b": 3.525, "c": 9.417, "beta": 109.75}, "sites": [["Pt", "4i", 0.1224, 0, 0.4894], ["Ge", "4i", 0.4201, 0, 0.1913], ["Se", "4i", 0.4051, 0, 0.6986], ["S", "4i", 0.1271, 0, 0.9644], ["S", "4i", 0.3278, 0, 0.3407]], "relaxed_in": "r²SCAN+rVV10", "starting_structure": "a calculated one from the Open Quantum Materials Database"}, "values": {"electron_mass_mₑ": 0.43, "electron_masses_by_direction_mₑ": {"along b": 0.35, "at 17° from [101]": 0.43, "at 8° from [10−1]": 0.57}, "electron_density_of_states_mass_mₑ": 0.43, "effective_density_of_conduction_states_at_300_K_per_cm3": 7e+18, "conduction_bottom_at": "zone-boundary point k = (0, 0, 0.5)", "distance_to_the_next_conduction_band_eV": 0.9, "hole_mass_mₑ": 0.89, "hole_masses_by_direction_mₑ": {"at 14° from the normal to the bc plane": 0.63, "along b": 0.99, "at 14° from c": 1.3}, "hole_density_of_states_mass_mₑ": 0.93, "effective_density_of_valence_states_at_300_K_per_cm3": 2.2e+19, "valence_top_at": "zone-boundary point k = (0, 0, 0.5)", "distance_to_the_next_valence_band_eV": 0.3}, "ground_state": {"method": "r²SCAN+rVV10", "program": "dft", "energy_above_hull_meV_per_atom": 78, "magnetic_order": "none"}, "run_times": {"this_property": ["r²SCAN+rVV10 single point with band energies, 5 runs (10 atoms, 60 k-points): from 9 s (bands at 86 k-points) to 15 s (bands at 320 k-points) on 16 vCPUs (AMD EPYC), summing to 54 s.", "BoltzTraP2, band interpolation and Boltzmann transport (10 atoms, 3 bands, 453 irreducible k-points): 5 s on 4 vCPUs (Intel Xeon).", "Together these used 15 vCPU-minutes."]}}